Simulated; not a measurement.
{"formula": "Ba2(C2O4)2·7H2O", "space_group": "C2/c", "property": "band gap", "method": {"name": "HSE06, without phonons or spin–orbit coupling, but for the values that name the coupling", "program": "dft", "known_error": "In our tests on crystals other than halides to which it gave 4 to 6 eV, HSE06 missed 14 measured band gaps by 0.4 eV on average, nearly always too narrow, and 28 edges of absorption by as much, either way."}, "notes": ["HSE06's band edges were sought on its k-mesh, at points where the ground state's bands lie at or near their edges, and where its own levels pointed to a narrower gap. So a place that symmetry doesn't fix is usually taken from those bands, and is only rough.", "Coordinates of k are in the reciprocal axes of the conventional cell."], "values": {"band_gap_eV": 5.44, "gap_type": "direct", "valence_top_at": "near k = (0.85, 0.02, −0.43)", "conduction_bottom_at": "near k = (0.85, 0.02, −0.43)", "least_direct_gap_eV": 5.44, "band_gap_with_spin_orbit_eV": 5.44}, "structure": {"cell": {"a": 13.329, "b": 7.482, "c": 14.893, "beta": 113.34}, "sites": [["Ba", "8f", 0.179, 0.0591, 0.2798], ["H", "8f", 0.0185, 0.3833, 0.3058], ["H", "8f", 0.024, 0.0943, 0.415], ["H", "8f", 0.0273, 0.1101, 0.9066], ["H", "8f", 0.0625, 0.3441, 0.6858], ["H", "8f", 0.121, 0.3625, 0.7981], ["H", "8f", 0.1409, 0.1746, 0.5802], ["H", "8f", 0.2387, 0.0769, 0.5715], ["C", "8f", 0.0877, 0.3219, 0.0471], ["C", "8f", 0.1299, 0.4256, 0.9783], ["O", "4e", 0, 0.3029, 0.25], ["O", "8f", -0.0024, 0.2416, 0.0066], ["O", "8f", 0.0282, -0.0019, 0.3709], ["O", "8f", 0.0713, 0.4198, 0.8878], ["O", "8f", 0.1303, 0.3121, 0.7411], ["O", "8f", 0.1467, 0.3227, 0.1363], ["O", "8f", 0.2113, 0.1219, 0.62], ["O", "8f", 0.2197, 0.5036, 0.0171]], "relaxed_in": "r²SCAN+rVV10", "starting_structure": "a calculated one from the Materials Project"}, "ground_state": {"method": "r²SCAN+rVV10", "program": "dft", "energy_above_hull_meV_per_atom": 24, "band_gap_eV": 4.11, "magnetic_order": "none"}, "notes_on_the_results": {"notes": ["The conduction bands are as low at a point near k = (0.7, 0.23, −0.13), to within 0.01 eV.", "Spin–orbit coupling doesn't change the gap in r²SCAN on this structure, and so is taken not to change HSE06's."]}, "run_times": {"this_property": ["HSE06 single point with band energies (70 atoms, 15 k-points, bands at 7 k-points): 36 s on 32 vCPUs (AMD EPYC).", "r²SCAN single point, 2 runs (70 atoms): 10 s (15 k-points) and 17 s (64 k-points) on 16 vCPUs (AMD EPYC).", "r²SCAN single point with band energies, 3 runs (70 atoms, 15 k-points): from 21 s (bands at 41 k-points) to 30 s (bands at 54 k-points) on 16 vCPUs (AMD EPYC), summing to 80 s.", "r²SCAN+SOC single point with band energies (70 atoms, 15 k-points, with a search for the band edges over many further k-points): 38 s on 16 vCPUs (AMD EPYC).", "Together these used 58 vCPU-minutes.", "Of these, the runs added for a study of the band edges with spin–orbit coupling (methods run: r²SCAN, r²SCAN+SOC) used 39 vCPU-minutes.", "A calculation may also rest on runs that weren't added for it."]}}